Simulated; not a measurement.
{"formula": "HgNbBr6", "space_group": "C2/m", "property": "effective masses", "method": {"name": "r²SCAN+rVV10 without spin–orbit coupling or phonons, as the bare bands' conductivity masses, averaged over each edge's carriers at 300 K", "program": "The DFT code and BoltzTraP2 26.3.1", "known_error": "We have no test on magnets, whose masses depend strongly on the functional."}, "notes": ["A carrier's mass is the harmonic mean over directions.", "The distance to the next band is the least at one k-point, among the states within 0.1 eV of the edge.", "The masses are averaged over magnetic domains.", "Spin–orbit coupling on its heavy atoms can change the masses markedly.", "The moments are held in their order, which a real crystal may have lost at 300 K. Another order, even of nearly the same energy, can halve or double a heavy mass.", "Values are capped at 50 mₑ. A heavier mass is only rough, and the interpolation's noise can make it far too light.", "The remaining notes are on the crystal's structure and ground state.", "Without a U, the gap in r²SCAN+rVV10 of a compound with moments on an open d shell can be several times too narrow.", "r²SCAN+rVV10 can choose the wrong magnetic order, or give one to a crystal that really has none."], "caution": "Some of these results are doubtful; see the notes after them.", "structure": {"cell": {"a": 6.888, "b": 11.193, "c": 6.82, "beta": 110.54}, "sites": [["Hg", "2a", 0, 0, 0], ["Nb", "2d", 0, 0.5, 0.5], ["Br", "4i", 0.2734, 0, 0.7173], ["Br", "8j", 0.232, 0.3371, 0.7404]], "relaxed_in": "r²SCAN+rVV10", "starting_structure": "a calculated one from the Alexandria database"}, "values": {"electron_mass_mₑ": 3.0, "electron_masses_by_direction_mₑ": {"at 11° from c": 2.1, "along b": 3.6, "at 11° from the normal to the bc plane": 4.1}, "electron_mass_within_layers_mₑ": 2.8, "electron_density_of_states_mass_mₑ": 4.5, "effective_density_of_conduction_states_at_300_K_per_cm3": 2.4e+20, "distance_to_the_next_conduction_band_of_its_spin_eV": 0.03, "hole_mass_mₑ": 1.1, "hole_masses_by_direction_mₑ": {"along [101]": 0.4, "along [10−1]": 8.2, "along b": "over 50"}, "hole_mass_within_layers_mₑ": 0.76, "hole_density_of_states_mass_mₑ": 7.2, "effective_density_of_valence_states_at_300_K_per_cm3": 4.8e+20, "distance_to_the_next_valence_band_of_its_spin_eV": 0.68}, "ground_state": {"method": "r²SCAN+rVV10", "program": "dft", "energy_above_hull_meV_per_atom": 56, "magnetic_order": "antiferromagnetic"}, "notes_on_the_results": {"notes": ["Holes: 0.40 mₑ along [101], 8.24 along [10−1] and 55 along b, with a harmonic mean of 1.13. Within the layers the mass runs from 0.40 mₑ along [101] to 8.24 along [10−1], with a harmonic mean of 0.76. Their density-of-states mass, with all bands and valleys, is 7.19 mₑ. At the edge's own wavevector, the next band of its spin lies 1.02 eV lower. Among the states within 0.1 eV of the edge, that vertical distance falls to about 0.68 eV.", "The gap of these bands, 1.05 eV, is well under HSE06's, 1.94, so their edges may be other states than the real ones, or have other shapes.", "The magnetic cell is twice as large as the crystal's primitive cell. That folds the bands, so the next band can be the same one, brought from another wavevector."]}, "run_times": {"this_property": ["r²SCAN+rVV10 single point with band energies, 7 runs (16 atoms, 90 k-points, spin-polarised): from 28 s (bands at 55 k-points) to 1.7 min (bands at 320 k-points) on 16 vCPUs (Intel Xeon), summing to 6.7 min.", "BoltzTraP2, band interpolation and Boltzmann transport (16 atoms, 10 bands, 729 irreducible k-points): 24 s on 4 vCPUs (AMD EPYC).", "Together these used 1.8 vCPU-hours."]}}